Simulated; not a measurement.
{"formula": "Rb2Pu3OsO12", "space_group": "P-1", "property": "electric field gradients and quadrupole couplings", "method": {"name": "r²SCAN+U (U = 1 eV on Pu)", "program": "dft", "known_error": "These runs use the DFT code's usual PAW data, as the ground state did."}, "notes": ["The gradients are for atoms at rest. Vzz is the tensor's principal value of largest size. A coupling is the size of eQVzz/h, for the isotope's tabulated quadrupole moment Q (Stone, IAEA, INDC(NDS)-0833, 2021). A site's number counts its element's sites in the structure's order.", "Spin–orbit coupling is left out, which can move the gradients at and beside Pu and Os. In our tests it moved some heavy elements' by next to nothing, and Bi's in Bi₂Se₃ by over half.", "We haven't compared a gradient at Os with measurement, so the known error doesn't cover it.", "The gradient at Os depends on how its open d shell is filled, which spin–orbit coupling, left out here, can change. In our tests on four salts of Fe with nearly degenerate d orbitals, the splittings were mostly 1.6 to 3 times too large.", "The remaining notes are on the crystal's structure and ground state.", "The magnetic orders were compared without spin–orbit coupling, which is strong on Os, and can change which is lowest.", "r²SCAN+U can choose the wrong magnetic order, or give one to a crystal that really has none."], "caution": "Some of these results are doubtful; see the notes after them.", "values": {"sites": {"Rb": {"Vzz_1e21_V_per_m2": 4.79, "asymmetry": 0.61, "isotope": "87Rb", "quadrupole_coupling_size_MHz": 15.5, "highest_NQR_line_MHz": 8.19}, "Pu1": {"Vzz_1e21_V_per_m2": null}, "Pu2": {"Vzz_1e21_V_per_m2": null}, "Pu3": {"Vzz_1e21_V_per_m2": null}, "Os": {"Vzz_1e21_V_per_m2": 14.0, "asymmetry": 0.35, "Vzz_axis": "at 78° to its shortest bond (to O)", "isotope": "189Os", "quadrupole_coupling_size_MHz": 291, "highest_NQR_line_MHz": 148}, "O1": {"Vzz_1e21_V_per_m2": 3.6, "asymmetry": 0.09, "isotope": "17O", "quadrupole_coupling_size_MHz": 2.23, "highest_NQR_line_MHz": 0.668}, "O2": {"Vzz_1e21_V_per_m2": 5.46, "asymmetry": 0.09, "isotope": "17O", "quadrupole_coupling_size_MHz": 3.38, "highest_NQR_line_MHz": 1.01}, "O3": {"Vzz_1e21_V_per_m2": -3.89, "asymmetry": 0.43, "isotope": "17O", "quadrupole_coupling_size_MHz": 2.41, "highest_NQR_line_MHz": 0.698}, "O4": {"Vzz_1e21_V_per_m2": -2.91, "asymmetry": 0.5, "isotope": "17O", "quadrupole_coupling_size_MHz": 1.8, "highest_NQR_line_MHz": 0.517}, "O5": {"Vzz_1e21_V_per_m2": 4.25, "asymmetry": 0.25, "isotope": "17O", "quadrupole_coupling_size_MHz": 2.63, "highest_NQR_line_MHz": 0.78}, "O6": {"Vzz_1e21_V_per_m2": 4.72, "asymmetry": 0.24, "isotope": "17O", "quadrupole_coupling_size_MHz": 2.92, "highest_NQR_line_MHz": 0.867}}}, "structure": {"cell": {"a": 6.908, "b": 7.06, "c": 7.394, "alpha": 116.33, "beta": 91.31, "gamma": 115.95}, "sites": [["Rb", "2i", 0.3796, 0.7632, 0.6196], ["Pu", "1a", 0, 0, 0], ["Pu", "1b", 0, 0, 0.5], ["Pu", "1e", 0.5, 0.5, 0], ["Os", "1c", 0, 0.5, 0], ["O", "2i", 0.0304, 0.2105, 0.4021], ["O", "2i", 0.1075, 0.8368, 0.2135], ["O", "2i", 0.1647, 0.434, 0.1507], ["O", "2i", 0.2387, 0.6019, 0.9018], ["O", "2i", 0.3007, 0.1125, 0.0069], ["O", "2i", 0.3759, 0.2634, 0.7129]], "relaxed_in": "r²SCAN+U (U = 1 eV on Pu)", "starting_structure": "a calculated one from the Alexandria database"}, "ground_state": {"method": "r²SCAN+U", "program": "dft", "energy_above_hull_meV_per_atom": 78, "magnetic_order": "antiferromagnetic"}, "notes_on_the_results": {"notes": ["In 10²¹ V/m², Vzz comes out as −43.1 (asymmetry 0.96) at Pu1, +72.6 (asymmetry 0.82) at Pu2 and +25.0 (asymmetry 0.88) at Pu3. That isn't given as a value, since the f shell may be partly filled, and this calculation can't be relied on for which of its orbitals are filled.", "By Löwdin's projections in the DFT code, Os's d orbitals hold 5.46 electrons, and dxy + dx²−y² − (dxz + dyz)/2 − dz² is −0.24, with z along the axis of Vzz. These counts move charge from anions to cations, so they compare only between sites with like neighbours, and to about 0.03 electron. A positive imbalance makes Vzz more positive, but uneven p orbitals, which aren't counted, often outweigh it.", "The gradients are those of the magnetic state, whose order, uneven filling of the orbitals or slight distortion can give a site a gradient or an asymmetry that the structure's symmetry forbids. Where it makes a site's atoms differ, the largest is given. Vzz runs from −3.89 to −3.75 at O3 and from −2.91 to −2.69 at O4. An NQR line leaves out the hyperfine field of that order, which would split it.", "Where the asymmetry is near 1, Vzz's sign and axis say little.", "The remaining notes are on the crystal's structure and ground state.", "The crystal's relaxation began in space group R-3m with 18 atoms in the primitive cell, and didn't keep that symmetry.", "The ground state's moments on plutonium are the spins alone, without the orbital moments that spin–orbit coupling brings. The real moments on plutonium, and their order, may be quite different, or they may vanish.", "The electrons with a U may settle in several states, and this is the lowest that a search found in this cell. An order of f orbitals can distort a crystal far more here than it really does.", "The ground state's band edges weren't searched for again with spin–orbit coupling, so its gap with that may be too wide.", "The crystal has moments on Os, which has no U, and in our tests on such compounds the gap in r²SCAN+U was typically a third of HSE06's."]}, "run_times": {"this_property": ["r²SCAN+U single point with electric field gradients (36 atoms, 72 k-points, spin-polarised): 4.4 min on 16 vCPUs (Intel Xeon).", "r²SCAN+U single point (36 atoms, 72 k-points, spin-polarised): 3.1 min on 16 vCPUs (AMD EPYC).", "Together these used 2.0 vCPU-hours."]}}